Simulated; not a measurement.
{"capacitor": "A film of polar (Pca2₁) Hf₀.₅Zr₀.₅O₂ (111), 6 cation planes thick, at the polar bulk's lattice, between Ti(0001) electrodes", "model": "It's a periodic stack at 0 K, which starts as one domain with abrupt, coherent interfaces, though the search may move their outermost anions. One slab of the electrode joins the film's top to the next image's bottom, which shorts the capacitor. The cell's area is 45.3 Å², each plane has 4 of the film's cations, and the electrodes are strained onto it. The alloy is one ordered arrangement, with the same composition in every layer, so its gap can differ from a random alloy's. Unless a change is named, the film starts stoichiometric, with each face ending in a whole plane of O, one for each outermost cation. Its polar axis is at about 55° to its normal. Polarisation is counted from the cubic fluorite's, with every O kept between its two planes of cations.", "method": "Plane-wave PAW DFT in VASP 6.6.1 at 520 eV, with 4 irreducible k-points, Gaussian smearing of 0.15 eV and no spin. For each face the learned potential PET-MAD proposed structures, from a basin-hopping search of the registry and the outermost atoms' places, at one orientation of the electrode. Where it found several low ones, they were ranked by three DFT steps each, in a film of 4 cation planes whose middle was held as in the bulk. The whole stack's atoms and its third cell vector were then relaxed in r²SCAN+rVV10, with PET-MAD proposing the steps. Every other method is a single point on that structure. A barrier is the distance from the Fermi level to the film's band edge, extrapolated to its outermost cations along the straight line of the electrostatic potential at its middle's atoms, whose slope is the field. In a polar (001) fluorite that line is fitted with a tail from each face, which falls to 31% a plane, so its field is the one that the middle would have without the faces' distortions. r²SCAN+rVV10's edges are those of a crystal that repeats the film's middle, on a Γ-centred mesh and without spin–orbit coupling. Each other method's edges are those, moved by its difference from r²SCAN+rVV10 in the bulk. r²SCAN+rVV10, PBEsol, LDA and RPBE, whose gaps are too small, are each self-consistent in the whole stack, as is TASK, whose gap is wider. The values with HSE06's edges keep r²SCAN+rVV10's potential and Fermi level in the stack. The polarisation is the Berry phase of the crystal that repeats the middle, and the displacement field adds the electrons' response to the film's field, by PBEsol's optical permittivity. A layer's offset is null where it lacks a fifth or more of the bulk's anions. A contact is a pair within 1.2 times the sum of its covalent radii, and isn't a bond where anions lie between two metals.", "known_errors": "These ideal interfaces miss our marks against measured ones, which are rough, oxidised and full of defects. Our 52 barriers with HSE06's edges are a mean of 0.6 eV (28%) off, counting three that we couldn't calculate as wholly wrong, and their changes between electrodes 0.47 eV (94%), with 71% of signs right. In GaN the Fermi level always came out too near the valence band, by up to 1.2 eV. In our own tests, HSE06 in the whole stack differed from its edges alone by a mean of 0.15 eV, and by up to 0.7 (25%). An electrode twice as thick moved two stacks' barriers by up to 0.07 eV (3%), and Quantum ESPRESSO matched VASP's PBEsol barriers to a mean of 0.01 eV (under 1%). The barriers' changes on switching also miss our mark. Eight are a mean of 0.7 eV (130%) from measured ones, which is worse than guessing no change. SrRuO₃'s screening length on BaTiO₃ is 2.1 and 3.4 times two measured ones. An electrode twice as thick moved two stacks' changes by 0.05 eV (14 and 10%). Faces of nearly the same energy can have very different barriers, and the search can miss a lower one. Between HfO₂, Hf₀.₅Zr₀.₅O₂ and ZrO₂ on one electrode, beyond the usual shift between those films, 30% of the barriers differed by over 0.25 eV (14% of their mean), and the worst by 2.5 eV, which can reverse the change on switching. So such a difference may come from the face that was found, and not from the film or electrode.", "numerical_checks": "The relaxation took 14 DFT points, and left a largest force of 0.026 eV/Å. A single point with spin ended with moments of up to 0.46 µB, on Ti, and an energy 0.100 eV a cell lower. A finer k-mesh moves PBEsol's barriers by up to 0.001 eV (0.0% of its gap), and the voltage across the film from 0.103 to 0.103 V (by 0%). Spin moves r²SCAN+rVV10's barriers by up to 0.023 eV (0.5% of its gap), and the voltage across the film from 0.137 to 0.147 V (by 7%).", "doubts": ["The electrode is strained by up to 7.9%.", "Some of these results are doubtful; see the notes after them."], "the_film's_bulk": {"lattice": "stress-free", "atoms_in_its_cell": 12, "that_cell's_r²SCAN+rVV10_edges_A": [5.245, 5.035, 5.057], "angles_deg": [90.0, 90.0, 90.0], "gaps_eV": {"r²SCAN+rVV10": 4.59, "PBEsol": 4.03, "LDA": 3.97, "RPBE": 4.14, "TASK": 5.33, "HSE06": 5.75}, "the_polar_phase's_r²SCAN+rVV10_polarisation_across_the_film_uC_per_cm2": 31.9, "its_PBEsol_optical_permittivity": 5.31}, "the_electrodes": {"crystal": "hcp Ti", "face": "Ti(0001)", "r²SCAN+rVV10_bulk_a_b_c_A": [2.927, 2.927, 4.626], "principal_strains_to_fit_the_film_percent": [-5.4, -7.9], "atomic_planes": 6, "atoms_in_its_first_plane": {"Ti": 7}}, "on_switching": {"about": "The downward state is the upward one inverted. Each polarity has its own lowest interfaces, so these include any change in their bonding or registry, which a real electrode may not follow. The effective screening length is ε₀ times the barrier's change over the displacement field's, and is negative where that bonding outweighs the imperfect screening.", "either_electrode": {"electron_barrier_with_the_polarisation_pointing_away_less_towards_it_eV": {"r²SCAN+rVV10": -0.14, "PBEsol": -0.1, "LDA": -0.1, "RPBE": -0.11, "TASK": -0.17, "the_methods_agree_in_sign": "yes", "PBEsol_on_a_finer_k-mesh": -0.1, "r²SCAN+rVV10_with_spin": -0.15}, "r²SCAN+rVV10_effective_screening_length_A": -0.018}}, "polarised_upwards": {"outcome": "It stays polar, with 106% of the bulk's polarisation across its middle.", "between_the_outermost_cation_planes_A": 14.76, "barriers_at_the_bottom_and_top_eV": {"HSE06's edges on r²SCAN+rVV10's line-up": {"for_electrons": [1.43, 1.56], "for_holes": [4.3, 4.16]}, "r²SCAN+rVV10": {"for_electrons": [1.0, 1.14], "for_holes": [3.56, 3.43]}, "PBEsol": {"for_electrons": [0.85, 0.95], "for_holes": [3.15, 3.05]}, "LDA": {"for_electrons": [0.81, 0.91], "for_holes": [3.14, 3.04]}, "RPBE": {"for_electrons": [0.9, 1.01], "for_holes": [3.22, 3.11]}, "TASK": {"for_electrons": [1.23, 1.41], "for_holes": [4.07, 3.89]}, "PBEsol_on_a_finer_k-mesh": {"for_electrons": [0.85, 0.95], "for_holes": [3.15, 3.05]}, "r²SCAN+rVV10_with_spin": {"for_electrons": [0.98, 1.13], "for_holes": [3.59, 3.44]}}, "upward_field_in_the_film_MV_per_cm": {"r²SCAN+rVV10": 0.9, "PBEsol": 0.7, "LDA": 0.7, "RPBE": 0.7, "TASK": 1.2}, "r²SCAN+rVV10_in_the_middle": {"upward_polarisation_of_its_structure_at_no_field_uC_per_cm2": 33.9, "upward_displacement_field_uC_per_cm2": 34.4, "strain_across_the_film_percent": -0.1}, "r²SCAN+rVV10_cation_planes_from_the_bottom": {"height_A": [0.0, 2.97, 5.92, 8.87, 11.81, 14.76], "cations'_offset_above_their_layer's_anions_A": [0.19, 0.18, 0.18, 0.18, 0.18, -0.04], "that_offset_in_the_bulk_A": [0.17, 0.17, 0.17, 0.17, 0.17, 0.17], "states_at_the_Fermi_level_per_eV_and_cation": [0.12, 0.0071, 0.00039, 0.00043, 0.0091, 0.16], "nearest_phase_of_each_layer": ["polar upwards, but distorted", "polar upwards", "polar upwards", "polar upwards", "polar upwards", null], "cations'_mean_Bader_charge_e": [2.42, 2.67, 2.67, 2.67, 2.67, 2.08]}, "r²SCAN+rVV10_interfaces": {"bottom": {"outermost_cations_to_the_electrode's_first_plane_A": 2.98, "that_plane's_buckling_A": 1.64, "outermost_non-metals'_heights_beyond_those_cations_A": {"O": [0.66, 0.68, 0.74, 1.49]}, "contacts_from_the_film_to_the_electrode": [{"pair": "O–Ti", "per_nm2": 15.5, "shortest_and_mean_A": [1.94, 2.06]}, {"pair": "Zr–Ti", "per_nm2": 17.7, "shortest_and_mean_A": [3.02, 3.36]}, {"pair": "Hf–Ti", "per_nm2": 17.7, "shortest_and_mean_A": [3.03, 3.54]}], "Bader_charge_of_the_electrode's_nearer_half_e_per_nm2": 4.2, "outermost_non-metals'_mean_Bader_charges_e": {"O": -1.38}, "search": "PET-MAD relaxed 192 structures, and DFT tried 4. In J/m² over the chosen one they had 0.43, 0.00, 0.38, 0.07 in r²SCAN+rVV10, roughly, and -0.01, 0.00, 0.00, 0.02 on PET-MAD."}, "top": {"outermost_cations_to_the_electrode's_first_plane_A": 2.7, "that_plane's_buckling_A": 1.62, "outermost_non-metals'_heights_beyond_those_cations_A": {"O": [-0.1, 1.1, 1.45, 1.52]}, "contacts_from_the_film_to_the_electrode": [{"pair": "O–Ti", "per_nm2": 22.1, "shortest_and_mean_A": [1.99, 2.17]}, {"pair": "Zr–Ti", "per_nm2": 19.9, "shortest_and_mean_A": [2.84, 3.21]}, {"pair": "Hf–Ti", "per_nm2": 17.7, "shortest_and_mean_A": [2.85, 3.32]}], "Bader_charge_of_the_electrode's_nearer_half_e_per_nm2": 4.3, "outermost_non-metals'_mean_Bader_charges_e": {"O": -1.4}, "search": "PET-MAD relaxed 192 structures, and DFT tried 4. In J/m² over the chosen one they had 0.29, 0.00, 0.32, 0.36 in r²SCAN+rVV10, roughly, and -0.03, 0.00, 0.02, 0.03 on PET-MAD."}}, "r²SCAN+rVV10_structure": {"formula": "O48Hf12Zr12Ti42", "cell_A": [[-3.486, 6.227, 0.0], [-7.27, 0.0, 0.0], [-3.301, 3.218, 33.586]], "only_these_atoms_are_printed": "those from 0.7 Å inside the outermost cations' planes to 3.7 Å outside", "atoms_x_y_z_A": "Ti -2.87 0.80 -3.42; Ti -8.50 5.25 -3.32; Ti -3.58 3.92 -2.60; Ti -5.47 1.86 -2.58; Ti -8.10 2.44 -2.46; Ti -6.18 4.54 -2.42; O -8.09 4.32 -1.49; O -1.27 1.67 -0.74; O -3.40 4.28 -0.68; O -5.69 1.29 -0.66; O -5.69 5.25 -0.45; Hf -0.10 0.07 -0.24; Zr -3.86 0.20 -0.16; Zr -5.23 3.24 0.13; Hf -9.02 3.39 0.26; O -3.47 2.09 0.63; Hf -6.69 4.39 14.53; Zr -3.37 4.49 14.66; O -8.62 3.71 14.66; Zr -1.04 1.42 14.86; Hf -4.92 1.39 15.00; O -5.12 3.53 15.87; O -2.58 2.09 16.22; O -7.22 5.55 16.28; Ti -8.54 4.05 16.68; Ti -10.28 6.16 16.93; Ti -5.58 5.16 17.34; Ti -3.72 3.19 17.47; Ti -6.32 2.41 17.59; Ti -1.59 1.48 17.91; Ti -4.48 0.26 18.30"}}, "notes_on_the_results": {"doubts": ["In this stack, the bottom electrode's planes 1, 2, 3 and 4, counted from the film, rearranged, with atoms up to 1.0 Å (rms) from its crystal's sites.", "In this stack, the top electrode's planes 1, 2, 3 and 4, counted from the film, rearranged, with atoms up to 0.7 Å (rms) from its crystal's sites."]}, "run_times": ["r²SCAN+rVV10 relaxation of the film's bulk crystal in VASP (12 atoms): 830 s on 32 vCPUs (AMD EPYC).", "r²SCAN+rVV10, PBEsol, LDA, RPBE, TASK band edges of the film's bulk crystal in VASP (12 atoms): 117 s on 32 vCPUs (AMD EPYC).", "HSE06 band edges of the film's bulk crystal in VASP (12 atoms): 3,415 s on 32 vCPUs (AMD EPYC).", "r²SCAN+rVV10 Berry phases and PBEsol optical permittivity of the film's bulk crystal in VASP (12 atoms): 938 s on 32 vCPUs (AMD EPYC).", "r²SCAN+rVV10 relaxation of an electrode's bulk crystal in VASP (2 atoms): 327 s on 16 vCPUs (AMD EPYC).", "search for an interface's structure with the learned potential PET-MAD, 2 runs (78 atoms): 453 to 576 s each on 32 vCPUs (AMD EPYC).", "first relaxation of a capacitor with the learned potential PET-MAD, 8 runs (90 to 114 atoms): 21 to 32 s each on 8 vCPUs (AMD EPYC, Intel Xeon).", "r²SCAN+rVV10 relaxation of a capacitor in VASP, with steps from PET-MAD, 10 runs (90 to 114 atoms): 2,221 to 11,355 s each on 32 vCPUs (AMD EPYC, Intel Xeon).", "r²SCAN+rVV10 single point of a capacitor in VASP, with Bader charges by critic2 (114 atoms): 1,596 s on 32 vCPUs (AMD EPYC).", "PBEsol, LDA, RPBE single points of a capacitor in VASP (114 atoms): 2,320 s on 32 vCPUs (AMD EPYC).", "PBEsol single point of a capacitor in VASP (114 atoms): 1,294 s on 32 vCPUs (Intel Xeon).", "r²SCAN+rVV10 single point of a capacitor with spin in VASP (114 atoms): 5,611 s on 32 vCPUs (AMD EPYC).", "TASK single point of a capacitor in VASP (114 atoms): 1,264 s on 32 vCPUs (AMD EPYC).", "r²SCAN+rVV10 band edges and Berry phase of a crystal that repeats the film's middle in VASP (12 atoms): 138 s on 32 vCPUs (AMD EPYC)."]}